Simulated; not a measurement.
{"formula": "Mn4NiZnN2", "space_group": "P-6m2", "property": "magnetic ground state among collinear orders", "method": {"name": "r²SCAN", "program": "dft", "known_error": "On metals of V to Ni other than oxides and halides in our tests, it told rightly whether a magnet has a net moment or is an antiferromagnet in 82 of 96, made strong magnets' net moments 14% too large on average, and gave moments to 13 of 22 that have no magnetic order. Its competing phases and elements may have used any of our builds. Put on one zero, their energies agreed within 0.13 meV per atom in nine of ten, but about one magnetic run in fifty ended in another state."}, "notes": ["The moments are spins alone, and a site's is that within a sphere whose radius is about 0.4 of its atom's shortest bond.", "A label such as Mn1 counts that element's sites, in the structure's order.", "Plain r²SCAN's moments in the antiferromagnetic metals that we tested were about right where the measured ones are large, but 1 to 2 μB too high where those are about 2 μB or less. Plain r²SCAN also gives moments, small or large, to many metals that have no magnetic order.", "r²SCAN's large moments on Mn made several metals' volumes over 5% too large in our tests."], "caution": "Some of these results are doubtful; see the notes after them.", "structure": {"cell": {"a": 2.857, "c": 12.874}, "sites": [["Mn", "2g", 0, 0, 0.333], ["Mn", "2h", "1/3", "2/3", 0.1486], ["Ni", "1a", 0, 0, 0], ["Zn", "1d", "1/3", "2/3", 0.5], ["N", "2i", "2/3", "1/3", 0.2447]], "relaxed_in": "r²SCAN", "starting_structure": "a calculated one from the Open Quantum Materials Database"}, "values": {"magnetic_order": "antiferromagnetic", "kind_of_order_is_decided_in_this_method": true, "net_moment_μB_per_formula_unit": 0.0, "site_moments_μB": {"Mn1": [3.06, -3.06], "Mn2": [3.2, -3.2], "Ni": [0.48, -0.48], "Zn": [0.05, -0.05]}, "list_of_orders": [{"order": "spins opposed in 2/3 of the Mn1–Mn1 pairs at 2.86 Å, 2/3 of the Mn1–Mn2 pairs at 2.89 Å, none of the Mn2–Mn2 pairs at 3.83 Å, none of the Mn1–Mn2 pairs at 4.06 Å and all of the Mn1–Mn1 pairs at 4.30 Å", "energy_meV_per_magnetic_atom": -195}, {"order": "the ground state's order (spins opposed in 2/3 of the Mn1–Mn1 pairs at 2.86 Å, 2/3 of the Mn1–Mn2 pairs at 2.89 Å, none of the Mn2–Mn2 pairs at 3.83 Å, none of the Mn1–Mn2 pairs at 4.06 Å and none of the Mn1–Mn1 pairs at 4.30 Å)", "energy_meV_per_magnetic_atom": -195}, {"order": "spins opposed in 2/3 of the Mn1–Mn1 pairs at 2.86 Å, 2/3 of the Mn1–Mn2 pairs at 2.89 Å, all of the Mn2–Mn2 pairs at 3.83 Å, none of the Mn1–Mn2 pairs at 4.06 Å and none of the Mn1–Mn1 pairs at 4.30 Å", "energy_meV_per_magnetic_atom": -159}, {"order": "spins opposed in 2/3 of the Mn1–Mn1 pairs at 2.86 Å, 1/3 of the Mn1–Mn2 pairs at 2.89 Å, none of the Mn2–Mn2 pairs at 3.83 Å, all of the Mn1–Mn2 pairs at 4.06 Å and all of the Mn1–Mn1 pairs at 4.30 Å", "energy_meV_per_magnetic_atom": -140}, {"order": "parallel spins", "energy_meV_per_magnetic_atom": 0}]}, "ground_state": {"method": "r²SCAN", "program": "dft", "energy_above_hull_meV_per_atom": 101}, "notes_on_the_results": {"notes": ["By their coarse meshes of k-points, the list's energies can be several meV off.", "Spins are opposed in 2/3 of the Mn1–Mn1 pairs at 2.86 Å and in 2/3 of the Mn2–Mn2 pairs at 2.86 Å. The spins form alternating (110) layers, 1.4 Å apart. The pairs that N bridges at over 140° are Mn–N–Mn at 4.06 Å (178°), all parallel.", "This is the lowest state found from 34 collinear starts. The list's distances and energies, per Mn, are from rougher runs with fewer k-points, on one structure close to the final one. With the two compared states relaxed and with the full k-points, this state lies 163 meV per Mn below parallel spins. The order that is lowest in the list ends 0.2 meV per Mn above this one. The list leaves out further states, from +29 up.", "In its magnetic order, a distortion strains the crystal by up to 1.0% and shifts atoms by up to 0.06 Å, which is averaged out in the structure that is given. Before that averaging, Mn2 has 3 N (1 at 2.01 and 2 at 2.09 Å); Mn1 has 3 N (1 at 1.97 and 2 at 2.02 Å)."]}}